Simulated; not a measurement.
{"series": "Loss of NH2 from Zr(NH2)ₙ(NMe2)₄₋ₙ as a radical, in the gas", "what_changes": "the number of NH2 ligands, n", "about": "These values are gathered from the members' own records, and the series may have further members that aren't given here. A pair of members is compared in the methods that have both. The methods disagree on it if two put it in opposite orders, each by more than any stated margin, and it's otherwise too close to tell if one is within that margin. Signs are counted likewise. A percentage is null where the mean size is within the margin. Agreement between methods doesn't show that they're right.", "quantities": [{"quantity": "the reaction's enthalpy at 298 K, in kJ/mol", "methods_and_checks": ["Single points, in Gaussian bases, on PBE0-D3(BJ) structures, with shared vibrational and spin–orbit terms. CCSD(T) is in a triple-zeta basis, with MP2's correction to quadruple zeta. A member may never have been made. The check that follows covers only the members that are marked as within it. On 30 measured transition metals' bond enthalpies (nearly all to F, Cl or methyl, and none of them to Zr or Hf), ωB97M-V is off by a mean of 18 kJ/mol (4.8%), and passes the marks that were set beforehand."], "members": [{"member": "Zr(NH2)(NMe2)3", "ωB97M-V": 421.8, "PBE0-D3(BJ)": 403.0, "r²SCAN-D4": 395.2, "ωB97M(2)": 419.5, "CCSD(T)": 413.8}, {"member": "Zr(NH2)2(NMe2)2", "ωB97M-V": 417.8, "PBE0-D3(BJ)": 398.6, "r²SCAN-D4": 390.9, "ωB97M(2)": 415.4, "CCSD(T)": 410.1}, {"member": "Zr(NH2)3(NMe2)", "ωB97M-V": 416.1, "PBE0-D3(BJ)": 397.8, "r²SCAN-D4": 390.1, "ωB97M(2)": 414.5, "CCSD(T)": 410.0}, {"member": "Zr(NH2)4", "ωB97M-V": 416.2, "PBE0-D3(BJ)": 398.9, "r²SCAN-D4": 391.5, "ωB97M(2)": 414.9, "CCSD(T)": 411.1}], "agreement": {"margin": 4.0, "all methods": {"on_each_member's_sign": {"agree": 4, "disagree": 0}, "on_each_pair's_order": {"agree": 0, "disagree": 0, "too_close_to_tell": 6}}, "PBE0-D3(BJ) against ωB97M-V": {"on_each_member's_sign": {"agree": 4, "disagree": 0}, "on_each_pair's_order": {"agree": 2, "disagree": 0, "too_close_to_tell": 4}, "mean_difference": -18.4, "mean_absolute_difference_as_percent_of_the_mean_size": 4.4, "mean_absolute_difference_in_changes_between_members_as_percent_of_their_mean_size": null}, "r²SCAN-D4 against ωB97M-V": {"on_each_member's_sign": {"agree": 4, "disagree": 0}, "on_each_pair's_order": {"agree": 1, "disagree": 0, "too_close_to_tell": 5}, "mean_difference": -26.1, "mean_absolute_difference_as_percent_of_the_mean_size": 6.2, "mean_absolute_difference_in_changes_between_members_as_percent_of_their_mean_size": null}, "ωB97M(2) against ωB97M-V": {"on_each_member's_sign": {"agree": 4, "disagree": 0}, "on_each_pair's_order": {"agree": 2, "disagree": 0, "too_close_to_tell": 4}, "mean_difference": -1.9, "mean_absolute_difference_as_percent_of_the_mean_size": 0.5, "mean_absolute_difference_in_changes_between_members_as_percent_of_their_mean_size": null}, "CCSD(T) against ωB97M-V": {"on_each_member's_sign": {"agree": 4, "disagree": 0}, "on_each_pair's_order": {"agree": 0, "disagree": 0, "too_close_to_tell": 6}, "mean_difference": -6.72, "mean_absolute_difference_as_percent_of_the_mean_size": 1.6, "mean_absolute_difference_in_changes_between_members_as_percent_of_their_mean_size": null}}}, {"quantity": "the length of the bond that breaks, in Å", "methods_and_checks": ["Relaxed in PBE0-D3(BJ), in the DFT code. On 33 measured gas-phase bond lengths, PBE0-D3(BJ) is off by a mean of 0.009 Å (0.5%), and passes the marks that were set beforehand."], "members": [{"member": "Zr(NH2)(NMe2)3", "PBE0-D3(BJ)": 2.07}, {"member": "Zr(NH2)2(NMe2)2", "PBE0-D3(BJ)": 2.062}, {"member": "Zr(NH2)3(NMe2)", "PBE0-D3(BJ)": 2.056}, {"member": "Zr(NH2)4", "PBE0-D3(BJ)": 2.047}]}]}